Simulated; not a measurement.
{"formula": "BaLaPdSe3", "space_group": "Cmcm", "property": "orbital make-up of the electronic states", "method": {"name": "r²SCAN+rVV10, with Löwdin's projections of the states", "program": "our DFT code", "known_error": "In our tests on 61 crystals, our DFT code and VASP agreed within 0.05 eV on a centre and 1 point on a share nine times in ten, but another choice of orbitals often changes a share by 10 to 60% of itself, and typically moves a centre by 0.1 eV, or by 0.3 for an early metal's d and 0.7 for a metal's p."}, "notes": ["Our DFT code projects the states on free atoms' orbitals, made orthogonal by Löwdin's method, and our own script averages over energy, so counts and shares are approximate.", "A shell's centre is the mean energy of the middle 80% of its filled states, over all its element's atoms, and its marks are the means around their 10% and 90% points. Its count includes its share of the bonds, so a formally empty shell has one too.", "Energies are from the Fermi level, and states are counted down to −12 eV, or −17 for Ba 5p, La 5d and Se 4p. A shell may have gaps between its marks, so its centre is a mean and needn't be a level. Weight in a distant band can pull a mark far out, and the centre too.", "Densities of states are of both spins, and are converged to about 5%, except beside narrow peaks and in dips. Those at the Fermi level are averaged over about 0.1 eV, so beside a steep edge they take in its tail.", "The rest of the states lies in shells that aren't named, such as most elements' outer s, or in no orbital, as between the atoms. Most metals' empty p shells aren't projected on, so their neighbours' counts and shares take in part of that weight.", "The empty d shell of Ba is projected on for the shares, and not for the counts.", "The d shells of Ba and La are wide enough to take in part of the neighbours' states, so their weight in the filled states and at the Fermi level can be too high.", "The f shell of La is empty in the free atom, so its count is mixed in from other states, and its weight in the filled states and at the Fermi level depends much on the projection.", "These states are calculated without spin–orbit coupling, which would split Ba 5p and Se 4p."], "structure": {"cell": {"a": 4.237, "b": 14.162, "c": 11.045}, "sites": [["Ba", "4c", 0, 0.2513, 0.25], ["La", "4a", 0, 0, 0], ["Pd", "4c", 0, 0.5231, 0.25], ["Se", "4c", 0, 0.9245, 0.25], ["Se", "8f", 0, 0.3576, 0.5681]], "relaxed_in": "r²SCAN+rVV10", "starting_structure": "a calculated one from the Alexandria database"}, "values": {"filled_shells": {"Ba 5p": {"electrons_per_atom": 6.0, "centre_eV": -12.8, "lower_mark_eV": -13.5, "upper_mark_eV": -11.8}, "La 5d": {"electrons_per_atom": 1.9, "centre_eV": null, "lower_mark_eV": null, "upper_mark_eV": -0.7}, "La 4f": {"electrons_per_atom": 0.2, "centre_eV": -1.34, "lower_mark_eV": -3.6, "upper_mark_eV": -0.2}, "Pd 4d": {"electrons_per_atom": 9.2, "centre_eV": -2.24, "lower_mark_eV": -3.9, "upper_mark_eV": -0.4}, "Se 4p": {"electrons_per_atom": 4.8, "centre_eV": -2.41, "lower_mark_eV": -4.1, "upper_mark_eV": -0.6}}, "states_at_the_fermi_level_per_eV_per_atom": 0.74, "mean_states_per_eV_per_atom_in_ranges_from_the_fermi_level": {"−1.5 to 0 eV": 0.92, "−0.3 to 0 eV": 0.96, "0 to 0.3 eV": 0.49, "0 to 1.5 eV": 0.11}, "shares_at_the_fermi_level_percent": {"Se 4p": 48, "Pd 4d": 38, "La 5d": 5, "Ba 5d": 3, "La 4f": 3, "the rest": 3}, "states_at_the_fermi_level_per_eV_per_atom_of_its_element": {"Ba 5d": 0.12, "La 5d": 0.23, "La 4f": 0.11, "Pd 4d": 1.68, "Se 4p": 0.71}}, "ground_state": {"method": "r²SCAN+rVV10", "program": "our DFT code", "energy_above_hull_meV_per_atom": 75, "magnetic_order": "none"}, "notes_on_the_results": {"notes": ["Part of La 5d lies far down, among the s bands, which pull its lower mark down to −10.9 eV, and can pull its centre too, which comes out at −3.09 eV, so neither is given as a value.", "Within 1.5 eV of the Fermi level the density of states, per eV and atom and averaged over about 0.1 eV, is highest (1.33) at −1.25 eV. Unaveraged, it is under 0.002, as in a gap or a very light band, from about +0.53 to +1.68 eV."]}, "run_times": {"this_property": ["Our DFT code, r²SCAN+rVV10 single point with density of states, 2 runs (12 atoms, 324 k-points, 1,536-point k-mesh for the density of states): 74 to 98 s each on 16 vCPUs (AMD EPYC).", "Of these, the runs added for the analysis of the shells (methods run: r²SCAN+rVV10) used 20 vCPU-minutes.", "Of these, the runs added for the analysis of the Fermi level (methods run: r²SCAN+rVV10) used 26 vCPU-minutes.", "A calculation may also rest on runs that weren't added for it."]}}